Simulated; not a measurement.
{"series": "A molecule breaks one of a surface atom's bonds (the proton's relay: none; the surface: Si(100)-(2×1), with one Cl on each dimer atom; the site: 1; the bond: to *Ge (a back bond); the atom's end groups: Cl₃; the atom's bonds to the solid: 1; the earlier steps: 2 × Cl₂; the atom's replaced neighbours: 3 Ge)", "what_changes": "the etchant", "about": "These values are gathered from the members' own records, and the series may have further members that aren't given here. A pair of members is compared in the methods that have both. The methods disagree on it if two put it in opposite orders, each by more than any stated margin, and it's otherwise too close to tell if one is within that margin. Signs are counted likewise. A percentage is null where the mean size is within the margin. Agreement between methods doesn't show that they're right.", "quantities": [{"quantity": "the reaction energy, in eV", "methods_and_checks": ["Plane-wave PAW DFT on slabs in the DFT code, with no zero-point terms. A learned potential proposed the structures, r²SCAN+rVV10 converged them, and any other method is a single point on those. Where 17 saddles from the same search were set against experiments, mostly for small molecules on silicon and metals, r²SCAN+rVV10's energy from the gas was off by 0.38 eV on average (70% of their mean size), and too low in 16. Against seven measured activation energies of eliminations from silanes, halodisilanes and germanes in the gas, r²SCAN+rVV10 with zero-point terms was off by 0.18 eV on average (8%), and missed our mark on the changes between like reactions (0.28 eV off, or about 100% of their mean size). On those molecules ωB97M-V (7%) and CCSD(T) (5%) met our marks. The highest step of one atom's removal didn't predict the measured activation energies of eight whole etches of Si and SiO₂, and missed our mark. Three of those, all by halogens or their atoms, had a stage for which no path to a stable product was found, and the other five were off by 0.8 eV on average (about 80%). RPBE has no dispersion term, so can put a state that dispersion binds, as it does a large adsorbed molecule, far too high. The methods' agreement is therefore also counted without it."], "members": [{"member": "Cl₂", "note": "Its own record lists a doubt. A search for the etchant's first reaction there has a record of its own. Earlier steps left its group in a pit, and the value includes the relief of any strain there. Its layer is crowded, and the value includes that strain or its relief.", "r²SCAN+rVV10": -4.04, "HSE06-D3(BJ)": -3.75, "rev-vdW-DF2": -3.66, "RPBE": -4.79, "ωB97M-V": -3.85}, {"member": "HCl", "note": "Its own record lists a doubt. Earlier steps left its group in a pit, and the value includes the relief of any strain there. Its layer is crowded, and the value includes that strain or its relief. It's to the lowest product found.", "r²SCAN+rVV10": -2.63, "HSE06-D3(BJ)": -2.34, "rev-vdW-DF2": -2.34, "RPBE": -3.92}], "agreement": {"margin": 0.03, "all methods but RPBE": {"on_each_member's_sign": {"agree": 2, "disagree": 0}, "on_each_pair's_order": {"agree": 1, "disagree": 0}}, "all methods": {"on_each_member's_sign": {"agree": 2, "disagree": 0}, "on_each_pair's_order": {"agree": 1, "disagree": 0}}, "HSE06-D3(BJ) against r²SCAN+rVV10": {"on_each_member's_sign": {"agree": 2, "disagree": 0}, "on_each_pair's_order": {"agree": 1, "disagree": 0}, "mean_difference": 0.29, "mean_absolute_difference_as_percent_of_the_mean_size": 8.7, "mean_absolute_difference_in_changes_between_members_as_percent_of_their_mean_size": 0.0}, "rev-vdW-DF2 against r²SCAN+rVV10": {"on_each_member's_sign": {"agree": 2, "disagree": 0}, "on_each_pair's_order": {"agree": 1, "disagree": 0}, "mean_difference": 0.335, "mean_absolute_difference_as_percent_of_the_mean_size": 10.0, "mean_absolute_difference_in_changes_between_members_as_percent_of_their_mean_size": 6.4}, "RPBE against r²SCAN+rVV10": {"on_each_member's_sign": {"agree": 2, "disagree": 0}, "on_each_pair's_order": {"agree": 1, "disagree": 0}, "mean_difference": -1.02, "mean_absolute_difference_as_percent_of_the_mean_size": 30.6, "mean_absolute_difference_in_changes_between_members_as_percent_of_their_mean_size": 38.3}}}]}